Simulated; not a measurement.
{"formula": "Ni2Rh4GaAl", "space_group": "P4/mmm", "property": "orbital make-up of the electronic states", "method": {"name": "r²SCAN, with Löwdin's projections of the states", "program": "our DFT code", "known_error": "In our tests on 61 crystals, our DFT code and VASP agreed within 0.05 eV on a centre and 1 point on a share nine times in ten, but another choice of orbitals often changes a share by 10 to 60% of itself, and typically moves a centre by 0.1 eV, or by 0.3 for an early metal's d and 0.7 for a metal's p."}, "notes": ["Our DFT code projects the states on free atoms' orbitals, made orthogonal by Löwdin's method, and our own script averages over energy, so counts and shares are approximate.", "A shell's centre is the mean energy of the middle 80% of its filled states, over all its element's atoms, and its marks are the means around their 10% and 90% points. Its count includes its share of the bonds, so a formally empty shell has one too.", "Energies are from the Fermi level, and states are counted down to −12 eV, or −17 for Ga 4s, Ga 4p and Al 3p. A shell may have gaps between its marks, so its centre is a mean and needn't be a level. Weight in a distant band can pull a mark far out, and the centre too.", "Densities of states are of both spins, and are converged to about 5%, except beside narrow peaks and in dips. Those at the Fermi level are averaged over about 0.1 eV, so beside a steep edge they take in its tail.", "The rest of the states lies in shells that aren't named, such as most elements' outer s, or in no orbital, as between the atoms. Most metals' empty p shells aren't projected on, so their neighbours' counts and shares take in part of that weight.", "The remaining notes are on the crystal's structure and ground state.", "r²SCAN can give a metal moments that are too large, or that the real one lacks, and can choose the wrong order."], "values": {"filled_shells": {"Ni 3d": {"electrons_per_atom": 8.6, "centre_eV": -2.44, "lower_mark_eV": -4.5, "upper_mark_eV": -0.9}, "Rh 4d": {"electrons_per_atom": 8.4, "centre_eV": -2.96, "lower_mark_eV": -5.2, "upper_mark_eV": -1.1}, "Ga 4s": {"electrons_per_atom": 1.2, "centre_eV": -7.47, "lower_mark_eV": -9.2, "upper_mark_eV": -2.2}, "Ga 4p": {"electrons_per_atom": 2.3, "centre_eV": -4.15, "lower_mark_eV": -6.4, "upper_mark_eV": -1.3}, "Al 3p": {"electrons_per_atom": 2.2, "centre_eV": -4.09, "lower_mark_eV": -6.3, "upper_mark_eV": -1.3}}, "states_at_the_fermi_level_per_eV_per_atom": 0.84, "mean_states_per_eV_per_atom_in_ranges_from_the_fermi_level": {"−1.5 to 0 eV": 1.02, "−0.3 to 0 eV": 0.45, "0 to 0.3 eV": 1.03, "0 to 1.5 eV": 0.53}, "shares_at_the_fermi_level_percent": {"Ni 3d": 51, "Rh 4d": 42, "Ga 4p": 2, "Al 3p": 2, "the rest": 3}, "states_at_the_fermi_level_per_eV_per_atom_of_its_element": {"Ni 3d": 1.72, "Rh 4d": 0.71, "Ga 4s": 0.02, "Ga 4p": 0.13, "Al 3p": 0.12}}, "structure": {"cell": {"a": 4.18, "c": 5.917}, "sites": [["Ni", "1a", 0, 0, 0], ["Ni", "1d", 0.5, 0.5, 0.5], ["Rh", "4i", 0, 0.5, 0.2489], ["Ga", "1b", 0, 0, 0.5], ["Al", "1c", 0.5, 0.5, 0]], "relaxed_in": "r²SCAN", "starting_structure": "a calculated one from the Open Quantum Materials Database"}, "ground_state": {"method": "r²SCAN", "program": "our DFT code", "energy_above_hull_meV_per_atom": 10, "magnetic_order": "ferromagnetic"}, "notes_on_the_results": {"notes": ["Within 1.5 eV of the Fermi level the density of states, per eV and atom and averaged over about 0.1 eV, is highest (2.30) at −1.00 eV. It stays above half of that from −2.98 to −0.83 eV, which reaches beyond those 1.5 eV. Within 1.5 eV of the Fermi level it is lowest (0.24) at +0.70 eV."]}, "run_times": {"this_property": ["Our DFT code, r²SCAN single point with density of states (8 atoms, 486 k-points, 2,816-point k-mesh for the density of states, spin-polarised): 38 s on 16 vCPUs (AMD EPYC)."]}}